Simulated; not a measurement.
{"formula": "IrBi2", "space_group": "P2_1/c", "property": "orbital make-up of the electronic states", "method": {"name": "r²SCAN+rVV10, with Löwdin's projections of the states", "program": "our DFT code", "known_error": "In our tests on 61 crystals, our DFT code and VASP agreed within 0.05 eV on a centre and 1 point on a share nine times in ten, but another choice of orbitals often changes a share by 10 to 60% of itself, and typically moves a centre by 0.1 eV, or by 0.3 for an early metal's d and 0.7 for a metal's p."}, "notes": ["Our DFT code projects the states on free atoms' orbitals, made orthogonal by Löwdin's method, and our own script averages over energy, so counts and shares are approximate.", "A shell's centre is the mean energy of the middle 80% of its filled states, over all its element's atoms, and its marks are the means around their 10% and 90% points. Its count includes its share of the bonds, so a formally empty shell has one too.", "Energies are from the Fermi level, and states are counted down to −12 eV, or −17 for Bi 6s and Bi 6p. A shell may have gaps between its marks, so its centre is a mean and needn't be a level. Weight in a distant band can pull a mark far out, and the centre too.", "Densities of states are of both spins, and are converged to about 5%, except beside narrow peaks and in dips. Those at the Fermi level are averaged over about 0.1 eV, so beside a steep edge they take in its tail.", "The rest of the states lies in shells that aren't named, such as most elements' outer s, or in no orbital, as between the atoms. Most metals' empty p shells aren't projected on, so their neighbours' counts and shares take in part of that weight.", "These states are calculated without spin–orbit coupling, which would split Bi 6p and Ir 5d."], "caution": "The crystal's structure or ground state is in some doubt; see the notes after the results.", "values": {"filled_shells": {"Ir 5d": {"electrons_per_atom": 8.2, "centre_eV": -2.79, "lower_mark_eV": -4.7, "upper_mark_eV": -1.3}, "Bi 6s": {"electrons_per_atom": 1.8, "centre_eV": -11.24, "lower_mark_eV": -12.7, "upper_mark_eV": -7.0}, "Bi 6p": {"electrons_per_atom": 3.1, "centre_eV": -3.29, "lower_mark_eV": -6.6, "upper_mark_eV": -0.8}}, "states_at_the_fermi_level_per_eV_per_atom": 0.071, "mean_states_per_eV_per_atom_in_ranges_from_the_fermi_level": {"−1.5 to 0 eV": 0.61, "−0.3 to 0 eV": 0.095, "0 to 0.3 eV": 0.084, "0 to 1.5 eV": 0.38}, "shares_at_the_fermi_level_percent": {"Bi 6p": 57, "Ir 5d": 29, "Bi 6s": 8, "the rest": 5}, "states_at_the_fermi_level_per_eV_per_atom_of_its_element": {"Ir 5d": 0.062, "Bi 6s": 0.009, "Bi 6p": 0.061}}, "structure": {"cell": {"a": 6.91, "b": 6.814, "c": 6.995, "beta": 115.94}, "sites": [["Ir", "4e", 0.228, 0.0014, 0.2105], ["Bi", "4e", 0.1541, 0.6396, 0.325], ["Bi", "4e", 0.3537, 0.1388, 0.622]], "relaxed_in": "r²SCAN+rVV10", "starting_structure": "a calculated one from the Materials Project"}, "ground_state": {"method": "r²SCAN+rVV10", "program": "our DFT code", "energy_above_hull_meV_per_atom": 0, "magnetic_order": "none"}, "notes_on_the_results": {"notes": ["Within 1.5 eV of the Fermi level the density of states, per eV and atom and averaged over about 0.1 eV, is highest (1.10) at −1.35 eV. Within 1.5 eV of the Fermi level it is lowest (0.049) at +0.05 eV.", "The remaining notes are on the crystal's structure and ground state.", "The ground state's bands, in r²SCAN+rVV10, touch or overlap only slightly, and that functional can close a real gap.", "Spin–orbit coupling takes the ground state's density of states at the Fermi level from 0.07 to 0.05 per eV per atom."]}, "run_times": {"this_property": ["Our DFT code, r²SCAN+rVV10 single point with density of states (12 atoms, 180 k-points, 1,210-point k-mesh for the density of states): 55 s on 16 vCPUs (AMD EPYC)."]}}